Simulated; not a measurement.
{"formula": "AgCu2PS4", "space_group": "Pmn2_1", "property": "point defect", "of": {"defect": "N on S's site", "site": ["S", "2a", 0, 0.1344, 0.5936]}, "method": {"name": "r²SCAN supercell at one k-point, searched from several starting structures in PBEsol, corrected for its size, and set against HSE06's band edges", "program": "VASP 6.6.1, with our DFT code for the band edges and the permittivity, and pydefect 0.10.1 for the correction", "known_error": "Twenty-four acceptors' levels were 0.26 eV from measured ones on average, and mostly too deep, and localised holes were up to 0.8 eV too deep; formation energies were 0.5 eV off for Schottky and Frenkel pairs, nearly all in halides, and a like calculation of neutral oxygen vacancies was 0.8 eV off."}, "notes": ["N₂ is taken as no richer than at 1000 K and 1 bar, and all else is at 0 K.", "The remaining notes are on the crystal's structure and ground state.", "r²SCAN puts Cu's and Ag's filled d levels too high, so such a compound's gap is typically 0.6 to 1.1 eV too narrow, and can close."], "caution": "Some of these results are doubtful; see the notes after them.", "structure": {"cell": {"a": 7.634, "b": 6.267, "c": 6.176}, "sites": [["Ag", "2a", 0, 0.1481, 0], ["Cu", "4b", 0.2486, 0.3189, 0.501], ["P", "2a", 0, 0.813, 0.5087], ["S", "2a", 0, 0.1344, 0.5936], ["S", "2a", 0, 0.7789, 0.1741], ["S", "4b", 0.2204, 0.6624, 0.6334]], "relaxed_in": "r²SCAN", "starting_structure": "a calculated one from the Materials Project"}, "values": {"host_band_gap_eV": 2.42, "stable_charges": [0, -1], "further_charges_may_be_stable": true, "transition_levels": [{"charges": "0/-1", "above_valence_band_eV": 0.44, "below_conduction_band_eV": 1.98, "kind": "hole localised at the defect"}], "formation_energy_with_fermi_level_at_valence_band_top_eV": {"+1": 3.23, "0": 2.26, "-1": 2.7}, "formation_energy_with_fermi_level_in_mid_gap_eV": 1.49, "growth_for_these_energies": {"favours_the_defect": "most", "chemical_potentials_from_elements_at_0_K_eV": {"N": -1.03, "S": -0.51}, "in_equilibrium_with": ["elemental Ag", "N₂ gas at 1000 K and 1 bar", "solid Cu₃PS₄ from the Materials Project", "solid Cu₂P₇ from the Materials Project"]}, "unpaired_electrons": {"0": 1, "-1": 0}, "capture_of_a_carrier": {"charge_before": 0, "captures": "electron", "zero_phonon_line_eV": 1.98, "relaxation_energy_eV": 0.16, "mean_phonon_energy_meV": 51, "huang_rhys_factor": null, "classical_barrier_to_nonradiative_capture_eV": 5.37, "emission_peak_if_radiative_eV": 1.82, "emission_width_at_300_K_eV": 0.24}}, "ground_state": {"method": "r²SCAN", "program": "our DFT code", "energy_above_hull_meV_per_atom": 0, "magnetic_order": "none"}, "notes_on_the_results": {"notes": ["Charges from +1 to −1 were calculated, in a supercell of 64 atoms whose images lie 11.6 Å apart. There, at one mean-value k-point, away from Γ, VASP relaxed ten defect structures with PBEsol, and then, with r²SCAN, the best at each charge that the defect held. A relaxation stops, often at its first step in the second functional, once it is predicted to gain under 4 meV more in the first or 8 meV in the second, and that gain is counted. One that runs out of steps may have up to 50 meV left. The size correction (after Kumagai and Oba) uses a static permittivity of 9.3 to 9.8 by axis. Of three sites it is on the one that is lowest at a charge of −1, by 0.02 and 0.03 eV in PBEsol. Its other charges were started only there, and on another site its levels may differ.", "Aligned by the mean electrostatic potential, HSE06's valence-band top lies 0.68 eV below r²SCAN's, and its conduction-band bottom 0.20 eV above r²SCAN's, whose gap is 1.54 eV with the supercell's settings. Unless it is said below, a deep level stays put while those edges move, so its depth changes by that edge's shift.", "At the level (0/−1) the hole is localised on a pair of Cu that were 3.12 Å apart. Its energy is taken from the orbital that it empties, in the distorted cell with that orbital filled, since r²SCAN would spread it out, and moves with the valence-band top from r²SCAN to HSE06. It isn't known whether the defect can turn positive, since no starting structure put a second hole into the first one's distortion.", "At a charge of −1, it has 1 P at 1.58 Å, 2 Cu at 1.99 Å and 1 Ag at 2.28 Å, where S had 1 P at 2.08 Å, 2 Cu at 2.29 Å and 1 Ag at 2.51 Å, and lies 0.3 Å off the site. At a charge of 0 the defect has the localised hole. It is shared by two Cu, which close from 3.12 to 2.65 Å and hold 31% of its orbital each.", "At a charge of 0 the defect can capture an electron from the conduction-band bottom, which frees 1.98 eV. The atoms then move, by 5.0 amu^½ Å in mass-weighted distance, and give 0.16 eV to phonons, so the emission peaks at 1.82 eV. Of that relaxation, 0.04 eV is the correction for the cell's size, mostly for the ions' polarisation beyond it. The motion and its forces are only those within the cell. By the forces that set off that motion, the phonons' mean energy is 51 meV, and so the Huang–Rhys factor is 3.1. That makes the band 0.21 eV wide at half its height in the cold, and 0.24 eV at 300 K. The two states' parabolas cross 5.4 eV up, which is the classical barrier to capture without light. Any error in HSE06's gap passes into these energies. Stiff modes rule the phonons' mean energy, and far softer ones the atoms' motion, so that Huang–Rhys factor can't be trusted. In our tests in GaN, this method's emission peaks were 0.15 to 0.9 eV too low.", "Only the nearest neighbours are listed, so longer bonds may be left out. HSE06 often makes so wide a gap too narrow, by a few tenths of an eV or, in the widest, by over 2 eV, so levels may lie further from one edge or both than is given, and one just inside the true gap may be missed. The edges' error also passes into the formation energies of charged states, and of those with a shallow or localised carrier."]}, "run_times": {"this_property": ["Our DFT code, r²SCAN single point (16 atoms, 36 k-points): 14 s on 4 vCPUs (AMD EPYC).", "Our DFT code, HSE06 single point with band energies (16 atoms, 36 k-points, bands at 4 k-points): 96 s on 16 vCPUs (AMD EPYC).", "Our DFT code, r²SCAN single point with band energies (16 atoms, 64 k-points, bands at 4 k-points): 18 s on 4 vCPUs (AMD EPYC).", "Our DFT code, r²SCAN DFPT Γ-point phonons, permittivity and Born charges with their ground state (16 atoms, 54 k-points, 54-point k-mesh for the density and further k-points of its own for the field's response): 81 s on 16 vCPUs (AMD EPYC).", "pydefect, finite-size charge corrections, 12 runs: 2 to 3 s each on 4 vCPUs (Intel Xeon), summing to 25 s.", "Its runs, timed or not, include those on the perfect crystal, and any on an element, but not those behind its hull of competing phases."]}}